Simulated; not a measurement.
{"material": "amorphous B₀.₇Ga₀.₃O₁.₅ on monolayer MoS₂", "family": "amorphous insulators on monolayer channels", "design": {"channel": "MoS2", "host": "B", "guest": "Ga", "share": 0.3, "nitrogen": 0}, "what": "one cell of amorphous B₀.₇Ga₀.₃O₁.₅", "formula": "Ga15B35O75", "method": "Quenched from the melt with the learned potential PET-MAD, which also gave the vibrations, and relaxed with its cell in r²SCAN (our DFT code). The gap with vibrations is from one snapshot, so its difference from the gap at rest is noisy. A gap is at Γ. It passes over one filled level for every 20 anions, and up to as many empty ones that are spread over fewer than ten atoms. The optical permittivity is from r²SCAN in VASP.", "check_against_measurements": {"summary": "This method failed its check, against 20 barriers for holes by photoemission on MoS₂ and WS₂ of one or more layers. A change of insulator was 1.31 eV off (root mean square), where 0.5 was allowed and predicting no change gives 1.28. The values were 1.0 eV off, and the worst, one each of TiO₂ and ZnO, 2.5 eV. Three changes of channel on silica were 0.95 eV off, against 0.57. Six conduction edges by internal photoemission were from 0.4 eV too low to 1.4 eV too high. These figures are from before hydrogen was tethered to the anions in the melt. The channel's gap, which the barrier for electrons subtracts, is unchecked, as are the density, the permittivity and the bonds.", "properties": {}}, "caveats": ["By our own rule, a cell is partly crystallised if its cations' strongest Bragg peak is over half a perfect crystal's. Glassy ones have 0.15 to 0.4 of it, and some lie between.", "The hybrid's gaps of these glasses can miss those of real films by about 2 eV either way. Silica's is 9.9 eV against a measured 8.9 (Afanas'ev and Stesmans, 2000)."], "quench_ps": 14.1, "partly_crystallised": false, "density_g_cm3": 2.554, "optical_permittivity_zz": 2.349, "gap_ev": {"r2scan": 4.366, "hse06": 5.597, "dielectric_dependent_pbe0": 8.215, "dielectric_dependent_pbe0_with_vibrations": 7.937}, "cations": {"B": {"anions_around": 3.0, "median_bond_angstrom": 1.368}, "Ga": {"anions_around": 4.4, "median_bond_angstrom": 1.872}}, "largest_force_left_ev_angstrom": 0.042, "structure_from_learned_potential": {"lattice_angstrom": [[11.972, 0.0, 0.0], [0.0, 11.972, 0.0], [0.0, 0.0, 11.972]], "sites_fractional": [["O", 0.8035, 0.2677, 0.9798], ["O", 0.1607, 0.1644, 0.6925], ["O", 0.6282, 0.6658, 0.5006], ["O", 0.3026, 0.9172, 0.9552], ["B", 0.0874, 0.8001, 0.5593], ["O", 0.7487, 0.4604, 0.3982], ["B", 0.6535, 0.3905, 0.3852], ["O", 0.6847, 0.0604, 0.0627], ["B", 0.7701, 0.568, 0.6634], ["O", 0.6313, 0.7751, 0.7439], ["O", 0.9824, 0.8448, 0.5577], ["O", 0.6172, 0.5316, 0.1663], ["B", 0.6542, 0.8519, 0.6641], ["O", 0.6894, 0.4236, 0.0201], ["B", 0.7084, 0.3109, 0.0205], ["O", 0.9376, 0.9488, 0.3287], ["B", 0.633, 0.1855, 0.7275], ["B", 0.3373, 0.8965, 0.2747], ["B", 0.0264, 0.5705, 0.9311], ["B", 0.0024, 0.1808, 0.2073], ["Ga", 0.137, 0.2018, 0.5359], ["Ga", 0.0332, 0.361, 0.3487], ["Ga", 0.3876, 0.1189, 0.2165], ["B", 0.3431, 0.4753, 0.1214], ["O", 0.8605, 0.0307, 0.985], ["B", 0.3768, 0.1997, 0.4543], ["Ga", 0.071, 0.4022, 0.1145], ["O", 0.1835, 0.0333, 0.0674], ["B", 0.2301, 0.0708, 0.7041], ["O", 0.0378, 0.2468, 0.1191], ["O", 0.4315, 0.1933, 0.3519], ["B", 0.2907, 0.9986, 0.0352], ["O", 0.3969, 0.6974, 0.684], ["O", 0.3373, 0.9959, 0.3075], ["Ga", 0.4133, 0.6835, 0.1742], ["O", 0.1749, 0.8638, 0.5118], ["B", 0.6195, 0.1428, 0.1108], ["B", 0.4981, 0.6945, 0.9449], ["O", 0.988, 0.217, 0.3116], ["O", 0.0221, 0.6755, 0.9699], ["O", 0.6257, 0.0378, 0.416], ["O", 0.628, 0.9612, 0.6753], ["B", 0.031, 0.447, 0.7561], ["B", 0.1778, 0.9739, 0.5372], ["O", 0.2568, 0.2086, 0.1966], ["O", 0.052, 0.3564, 0.8166], ["O", 0.3478, 0.5156, 0.7338], ["O", 0.3149, 0.5725, 0.1669], ["O", 0.4036, 0.7204, 0.8856], ["O", 0.5514, 0.1204, 0.2005], ["O", 0.6776, 0.2835, 0.357], ["B", 0.3736, 0.7524, 0.7809], ["Ga", 0.9868, 0.6852, 0.7072], ["O", 0.5139, 0.6436, 0.2915], ["O", 0.9053, 0.1455, 0.7764], ["O", 0.1649, 0.3805, 0.2444], ["O", 0.3806, 0.0475, 0.0799], ["O", 0.5016, 0.7098, 0.0573], ["O", 0.3093, 0.3548, 0.8437], ["Ga", 0.8545, 0.1712, 0.6327], ["O", 0.0937, 0.0486, 0.5026], ["Ga", 0.0251, 0.0108, 0.0012], ["B", 0.0013, 0.372, 0.5605], ["Ga", 0.6852, 0.0251, 0.5494], ["O", 0.9207, 0.4085, 0.4739], ["Ga", 0.8016, 0.1449, 0.8926], ["O", 0.8508, 0.6451, 0.6602], ["O", 0.2662, 0.2034, 0.457], ["B", 0.9141, 0.991, 0.2309], ["O", 0.1015, 0.3497, 0.4889], ["O", 0.5293, 0.2333, 0.721], ["O", 0.6679, 0.149, 0.8265], ["O", 0.9905, 0.7955, 0.8124], ["O", 0.5905, 0.6526, 0.8907], ["O", 0.4101, 0.5556, 0.5461], ["O", 0.821, 0.9635, 0.1701], ["Ga", 0.1704, 0.1877, 0.049], ["O", 0.3552, 0.3789, 0.1856], ["B", 0.4516, 0.255, 0.6413], ["B", 0.3468, 0.4035, 0.7463], ["B", 0.0137, 0.781, 0.9213], ["B", 0.7883, 0.0161, 0.0746], ["O", 0.334, 0.798, 0.24], ["O", 0.2578, 0.0141, 0.6092], ["O", 0.6801, 0.5774, 0.7341], ["B", 0.6352, 0.6688, 0.7868], ["B", 0.3867, 0.5884, 0.6506], ["O", 0.4512, 0.1972, 0.5428], ["B", 0.2959, 0.9324, 0.8435], ["O", 0.8437, 0.0492, 0.5404], ["O", 0.2616, 0.0383, 0.8072], ["B", 0.7072, 0.4917, 0.108], ["O", 0.0325, 0.4837, 0.9997], ["O", 0.9742, 0.4522, 0.2345], ["O", 0.0157, 0.4539, 0.6446], ["B", 0.2915, 0.3848, 0.9513], ["Ga", 0.5865, 0.1651, 0.3521], ["O", 0.9776, 0.2564, 0.6009], ["B", 0.8138, 0.4512, 0.4912], ["O", 0.6999, 0.1818, 0.6297], ["O", 0.625, 0.2491, 0.0732], ["Ga", 0.9544, 0.9665, 0.4756], ["O", 0.3717, 0.3332, 0.6595], ["O", 0.1051, 0.7036, 0.6137], ["Ga", 0.0466, 0.2097, 0.7951], ["O", 0.3164, 0.8517, 0.768], ["B", 0.798, 0.6798, 0.3238], ["O", 0.7054, 0.6847, 0.2577], ["O", 0.0742, 0.1379, 0.9277], ["O", 0.7125, 0.832, 0.5644], ["B", 0.2617, 0.3227, 0.2151], ["O", 0.3524, 0.4634, 0.006], ["O", 0.8151, 0.5124, 0.1397], ["B", 0.8881, 0.5301, 0.2235], ["B", 0.7106, 0.7405, 0.494], ["O", 0.2064, 0.3317, 0.0112], ["O", 0.0229, 0.5531, 0.8118], ["O", 0.7746, 0.4724, 0.596], ["Ga", 0.5212, 0.5742, 0.4472], ["O", 0.8001, 0.7353, 0.4218], ["O", 0.9855, 0.0691, 0.1734], ["O", 0.0316, 0.8646, 0.9962], ["O", 0.8908, 0.6194, 0.2934], ["O", 0.5512, 0.4326, 0.4015], ["B", 0.6153, 0.6198, 0.2382]]}, "structure_after_r2scan": {"lattice_angstrom": [[12.022, -0.217, 0.272], [-0.217, 12.078, 0.206], [0.272, 0.206, 11.766]], "sites_fractional": [["O", 0.8003, 0.2703, 0.9758], ["O", 0.1483, 0.1633, 0.6928], ["O", 0.6485, 0.6591, 0.5042], ["O", 0.2774, 0.9134, 0.9571], ["B", 0.0837, 0.8066, 0.5553], ["O", 0.7569, 0.4501, 0.3905], ["B", 0.6533, 0.3908, 0.3796], ["O", 0.6793, 0.0691, 0.0557], ["B", 0.7682, 0.5579, 0.66], ["O", 0.6455, 0.7647, 0.7401], ["O", 0.9796, 0.8488, 0.57], ["O", 0.6391, 0.5465, 0.1639], ["B", 0.668, 0.8439, 0.6569], ["O", 0.697, 0.4269, 0.0246], ["B", 0.708, 0.3148, 0.0205], ["O", 0.9093, 0.9447, 0.341], ["B", 0.6254, 0.1888, 0.7291], ["B", 0.3385, 0.8764, 0.2824], ["B", 0.0425, 0.5713, 0.9289], ["B", 0.9883, 0.1872, 0.2174], ["Ga", 0.1245, 0.2069, 0.5348], ["Ga", 0.0366, 0.3683, 0.3459], ["Ga", 0.3735, 0.1059, 0.2192], ["B", 0.3619, 0.4559, 0.1267], ["O", 0.8537, 0.0284, 0.9924], ["B", 0.3692, 0.1993, 0.4586], ["Ga", 0.0878, 0.3983, 0.1074], ["O", 0.1597, 0.0227, 0.0755], ["B", 0.2154, 0.0712, 0.7028], ["O", 0.0332, 0.2481, 0.1222], ["O", 0.4213, 0.1791, 0.3541], ["B", 0.2673, 0.9913, 0.0387], ["O", 0.4034, 0.7123, 0.6835], ["O", 0.3316, 0.9755, 0.3106], ["Ga", 0.4314, 0.6743, 0.1824], ["O", 0.1655, 0.8754, 0.4958], ["B", 0.6087, 0.1446, 0.1058], ["B", 0.504, 0.701, 0.9436], ["O", 0.9778, 0.2274, 0.3214], ["O", 0.0157, 0.6688, 0.9728], ["O", 0.6251, 0.0462, 0.4148], ["O", 0.6335, 0.9485, 0.67], ["B", 0.0305, 0.4476, 0.7576], ["B", 0.1664, 0.9821, 0.5292], ["O", 0.2439, 0.193, 0.2055], ["O", 0.0447, 0.3562, 0.821], ["O", 0.3522, 0.5279, 0.7331], ["O", 0.3528, 0.5476, 0.1847], ["O", 0.4176, 0.7432, 0.8856], ["O", 0.5373, 0.1126, 0.1954], ["O", 0.6639, 0.2878, 0.3389], ["B", 0.382, 0.7677, 0.7803], ["Ga", 0.9832, 0.6821, 0.7045], ["O", 0.5397, 0.654, 0.2932], ["O", 0.8956, 0.1455, 0.7824], ["O", 0.172, 0.373, 0.2413], ["O", 0.3574, 0.0411, 0.0798], ["O", 0.5095, 0.7187, 0.0565], ["O", 0.3162, 0.3597, 0.8394], ["Ga", 0.849, 0.1734, 0.638], ["O", 0.084, 0.0551, 0.4975], ["Ga", 0.0136, 0.0021, 0.9974], ["B", 0.0026, 0.3784, 0.5592], ["Ga", 0.6822, 0.0352, 0.5484], ["O", 0.926, 0.4168, 0.4713], ["Ga", 0.7861, 0.1422, 0.9012], ["O", 0.8522, 0.6335, 0.6565], ["O", 0.2604, 0.2101, 0.4636], ["B", 0.8884, 0.9979, 0.2458], ["O", 0.1031, 0.3571, 0.4864], ["O", 0.5242, 0.2354, 0.7209], ["O", 0.6572, 0.1505, 0.8296], ["O", 0.981, 0.7876, 0.8117], ["O", 0.5856, 0.6426, 0.8895], ["O", 0.4147, 0.5795, 0.5403], ["O", 0.7947, 0.9732, 0.1861], ["Ga", 0.1591, 0.1774, 0.0561], ["O", 0.3623, 0.3527, 0.1846], ["B", 0.4523, 0.2643, 0.6397], ["B", 0.356, 0.4161, 0.7415], ["B", 0.0003, 0.7732, 0.9226], ["B", 0.7761, 0.0189, 0.0829], ["O", 0.3431, 0.7785, 0.2514], ["O", 0.2409, 0.0147, 0.6074], ["O", 0.6765, 0.5661, 0.7331], ["B", 0.6375, 0.6583, 0.7843], ["B", 0.392, 0.6056, 0.6484], ["O", 0.4431, 0.2014, 0.5458], ["B", 0.2848, 0.9342, 0.8431], ["O", 0.8403, 0.0548, 0.5468], ["O", 0.2488, 0.0382, 0.8063], ["B", 0.7245, 0.4979, 0.1054], ["O", 0.0893, 0.4931, 0.9909], ["O", 0.9892, 0.4563, 0.2231], ["O", 0.0165, 0.4562, 0.6445], ["B", 0.2986, 0.3789, 0.9513], ["Ga", 0.5754, 0.1654, 0.3453], ["O", 0.9732, 0.2617, 0.6015], ["B", 0.8161, 0.4478, 0.4863], ["O", 0.6953, 0.184, 0.6287], ["O", 0.6173, 0.2522, 0.0702], ["Ga", 0.9445, 0.9666, 0.4841], ["O", 0.3892, 0.3544, 0.6516], ["O", 0.1035, 0.7085, 0.6058], ["Ga", 0.0369, 0.2107, 0.8], ["O", 0.3192, 0.8607, 0.7668], ["B", 0.8226, 0.6804, 0.3183], ["O", 0.7328, 0.6956, 0.2525], ["O", 0.067, 0.1347, 0.9313], ["O", 0.7315, 0.8287, 0.5569], ["B", 0.2614, 0.3061, 0.2171], ["O", 0.3591, 0.4546, 0.0087], ["O", 0.8343, 0.5145, 0.1287], ["B", 0.9066, 0.5333, 0.2116], ["B", 0.7325, 0.7348, 0.4935], ["O", 0.2138, 0.3172, 0.012], ["O", 0.0258, 0.5529, 0.8108], ["O", 0.7703, 0.465, 0.592], ["Ga", 0.5357, 0.5794, 0.4473], ["O", 0.8252, 0.7239, 0.4218], ["O", 0.9605, 0.0791, 0.1898], ["O", 0.0092, 0.8571, 0.9967], ["O", 0.9108, 0.6196, 0.2819], ["O", 0.557, 0.4376, 0.4078], ["B", 0.6406, 0.6329, 0.2353]]}, "run_times": ["r²SCAN and HSE06 on the channel in our DFT code, 2 runs (3 to 12 atoms): 8 to 30 s each on 16 vCPUs (AMD EPYC, Intel Xeon).", "melt, quench and vibrations of the glass with PET-MAD, 6 runs (125 atoms): 2,180 to 3,093 s each on 4 vCPUs (AMD EPYC).", "r²SCAN relaxation of the glass in our DFT code, 6 runs (125 atoms): 155 to 1,099 s each on 16 vCPUs (AMD EPYC, Intel Xeon).", "levels of the glass in our DFT code, once with HSE06 and twice with dielectric-dependent PBE0, 6 runs (125 atoms): 284 to 524 s each on 16 vCPUs (AMD EPYC).", "melt and quench of the film with PET-MAD, 16 runs (152 atoms): 1,976 to 7,142 s each on 4 vCPUs (AMD EPYC).", "relaxation of the sheet on the film with PET-MAD and D3, 16 runs (188 atoms): 478 to 788 s each on 4 vCPUs (AMD EPYC, Intel Xeon).", "r²SCAN+rVV10 relaxation of the stack in our DFT code, 16 runs (188 atoms): 61 to 130 s each on 16 vCPUs (AMD EPYC)."]}